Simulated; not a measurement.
{"formula": "Sc3Zr3FeTe2", "space_group": "P-62m", "property": "phonon-limited electrical resistivity", "method": {"name": "An attempt at harmonic phonons and their coupling to the electrons by linear response in r²SCAN, without spin–orbit coupling", "program": "dft", "known_error": "In our tests, several metals that have been made had an imaginary phonon in PBEsol, and of the 48 that didn't, three had one in r²SCAN."}, "notes": ["The run wasn't on the structure given, but on the one to which it relaxes again in r²SCAN without moments.", "The remaining notes are on the crystal's structure and ground state.", "A non-collinear magnetic order, of which none was calculated, may be lower.", "r²SCAN can give a metal moments that are too large, or that the real one lacks, and can choose the wrong order."], "caution": "The crystal's structure or ground state is in some doubt; see the notes after the results.", "values": {"resistivity_300K_microohm_cm": null}, "structure": {"cell": {"a": 7.791, "c": 3.731}, "sites": [["Sc", "3f", 0.396, 0, 0], ["Zr", "3g", 0.7629, 0, 0.5], ["Fe", "1a", 0, 0, 0], ["Te", "2d", "1/3", "2/3", 0.5]], "relaxed_in": "r²SCAN", "starting_structure": "a calculated one from the Open Quantum Materials Database"}, "ground_state": {"method": "r²SCAN", "program": "dft", "energy_above_hull_meV_per_atom": 35, "magnetic_order": "antiferromagnetic"}, "notes_on_the_results": {"notes": ["No value is given. The ground state has moments, which a run in PBEsol didn't keep, and this calculation is of the crystal without them.", "In r²SCAN it has an imaginary harmonic phonon, of 9.5i meV at q = (0.5, 0, 0.5) in the reciprocal axes of the cell that is given. The crystal may distort, or be held by its atoms' own motion, or the functional may be wrong. In that phonon, Fe has 71% of the atoms' mean square displacement and Zr 25%. That displacement is 72% along c and 28% in the plane of a and b. Of the mean square motion between Fe and its nearest neighbours (Zr), 19% is along the bonds and the rest across them.", "The remaining notes are on the crystal's structure and ground state.", "In its magnetic order, a distortion shifts atoms by up to 0.04 Å, which is averaged out in the structure that is given."]}, "run_times": {"this_property": ["r²SCAN single point, 2 runs (9 atoms): 12 s (54 k-points) and 32 s (686 k-points) on 4 vCPUs (Intel Xeon).", "r²SCAN relaxation (9 atoms, 250 k-points, 5 steps): 40 s on 4 vCPUs (Intel Xeon).", "r²SCAN DFPT electron–phonon coupling with its ground state, Boltzmann resistivity and Eliashberg equations, stopped early after an imaginary phonon (9 atoms, 128 k-points, 16-point q-mesh): 4.4 min on 60 vCPUs (AMD EPYC).", "Together these used 4.5 vCPU-hours."]}}